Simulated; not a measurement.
{"formula": "Cu2HgSiS4", "space_group": "Pmn2_1", "property": "self-trapping of a carrier as a small polaron", "of": {"carrier": "electron"}, "method": {"name": "r²SCAN supercell at one k-point, searched from several distortions in PBEsol, with the carrier's self-interaction avoided by taking its energy from an orbital of the distorted, neutral cell and its forces from a run with a twentieth of it", "program": "VASP 6.6.1, with our DFT code for the permittivities", "known_error": "In 34 cases in oxides and halides, of which only three were free holes, it agreed with measurement on whether a carrier traps itself."}, "notes": ["A starting distortion around a single atom was calculated for Hg, and for no other element.", "Only a few of the crystal's bonds and sites were distorted, so a trap elsewhere isn't ruled out.", "The values leave out spin–orbit coupling.", "The remaining notes are on the crystal's structure and ground state.", "r²SCAN puts Cu's and Ag's filled d levels too high, so such a compound's gap is typically 0.6 to 1.1 eV too narrow, and can close."], "values": {"trapping_energy_eV": 0.0}, "structure": {"cell": {"a": 7.609, "b": 6.447, "c": 6.266}, "sites": [["Cu", "4b", 0.2489, 0.1734, 0], ["Hg", "2a", 0, 0.3478, 0.4948], ["Si", "2a", 0, 0.6813, 0.0055], ["S", "2a", 0, 0.3576, 0.0893], ["S", "2a", 0, 0.7116, 0.6647], ["S", "4b", 0.2228, 0.8407, 0.1362]], "relaxed_in": "r²SCAN", "starting_structure": "a calculated one from the Materials Project"}, "ground_state": {"method": "r²SCAN", "program": "our DFT code", "energy_above_hull_meV_per_atom": 0, "magnetic_order": "none"}, "notes_on_the_results": {"notes": ["The supercell has 64 atoms, and its images lie 11.8 Å apart. In that cell, at one mean-value k-point, away from Γ, VASP relaxed one starting distortion with PBEsol, in which it never bound the electron, and then that one with r²SCAN. In r²SCAN, at that k-point, the undistorted cell's lowest empty orbital is 48% on Hg, 40% on S and 8% on Cu, counting only what lies within spheres about the atoms, which would miss much of it if it is s-like.", "No self-trapped electron was found. From the likeliest starting structure it spread too far to count as localised in both functionals, even when the forces that it exerts on the atoms were artificially increased. So the trapping energy is given as 0. A large polaron, wider than the cell, isn't ruled out."]}, "run_times": {"this_property": ["Our DFT code, r²SCAN single point (16 atoms, 36 k-points): 13 s on 4 vCPUs (AMD EPYC).", "Our DFT code, r²SCAN DFPT Γ-point phonons, permittivity and Born charges with their ground state (16 atoms, 120 k-points, 504-point k-mesh for the density and further k-points of its own for the field's response): 3.1 min on 16 vCPUs (AMD EPYC).", "pydefect, finite-size charge corrections: 2 s on 4 vCPUs (Intel Xeon)."]}}